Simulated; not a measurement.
{"formula": "C2H4K2N2O5", "space_group": "P2_1/c", "property": "band gap under pressure", "method": {"name": "r²SCAN+rVV10, from cells of slightly less and more volume with the shape and atoms relaxed, at 0 K", "program": "dft", "known_error": "In our tests of r²SCAN on nine mostly stiff crystals without moments, the gap's dE/d ln V was on average 1.0 eV from the measured one and its dE/dP 7 meV per GPa, though a soft crystal's error per GPa can be many times that."}, "notes": ["Its molecules, chains or layers are only weakly bound to one another, so the modulus, and any slope per GPa, is rough.", "The remaining notes are on the crystal's structure and ground state.", "The gap in r²SCAN+rVV10 is typically 20 to 30% too narrow, by our tests."], "caution": "Some of these results are doubtful; see the notes after them.", "structure": {"cell": {"a": 7.73, "b": 13.367, "c": 7.045, "beta": 109.96}, "sites": [["K", "4e", 0.1192, 0.0286, 0.3225], ["K", "4e", 0.1868, 0.7376, 0.22], ["C", "4e", 0.1841, 0.1896, 0.7397], ["C", "4e", 0.3493, 0.1236, 0.8556], ["O", "4e", 0.0381, 0.1482, 0.6319], ["O", "4e", 0.1916, 0.595, 0.5137], ["O", "4e", 0.2086, 0.2176, 0.2639], ["O", "4e", 0.2665, 0.5366, 0.2054], ["O", "4e", 0.4444, 0.6596, 0.0305], ["N", "4e", 0.2594, 0.5067, 0.5222], ["N", "4e", 0.2959, 0.0199, 0.8635], ["H", "4e", 0.4089, 0.1508, 1.0101], ["H", "4e", 0.4176, 0.6055, 0.1094], ["H", "4e", 0.4524, 0.1261, 0.7814], ["H", "4e", 0.4279, 0.1806, 0.3941]], "relaxed_in": "r²SCAN+rVV10", "starting_structure": "a measured one from the Crystallography Open Database"}, "values": {"gap_slope_with_pressure_meV_per_GPa": -26.5, "gap_slope_with_log_volume_eV": 0.64, "least_direct_gap_slope_with_log_volume_eV": 0.61, "hydrostatic_bulk_modulus_GPa": 24.1}, "ground_state": {"method": "r²SCAN+rVV10", "program": "dft", "energy_above_hull_meV_per_atom": 331, "band_gap_eV": 3.44, "magnetic_order": "none"}, "notes_on_the_results": {"notes": ["With 2% less and more volume (steps of 0.02 in ln V), and the shape and atoms relaxed, the pressure changes by +0.51 and −0.45 GPa, which is a bulk modulus of 24.1 GPa. Each 1% of volume changes a by 0.54%, b by 0.15% and c by 0.33%, and the angles too.", "The r²SCAN+rVV10 gap changes by −12 meV when squeezed and by +13 meV when stretched, so dE/d ln V is 0.64 eV and dE/dP is −26.5 meV per GPa.", "The least direct gap changes by −12 meV when squeezed and by +13 meV when stretched, so its dE/d ln V is 0.61 eV and its dE/dP is −25.2 meV per GPa.", "A slope of under 1 eV in the volume is within the method's error, so even its sign is unsure."]}, "run_times": {"this_property": ["r²SCAN+rVV10 relaxation in a fixed cell, 9 runs (60 atoms, 60 k-points): from 15 s (1 step) to 2.4 min (10 steps) on 16 vCPUs, summing to 13 min.", "r²SCAN+rVV10 single point with band energies, 3 runs (60 atoms, 20 k-points): from 13 s (bands at 32 k-points) to 14 s (bands at 20 k-points) on 16 vCPUs, summing to 41 s.", "Together these used 3.8 vCPU-hours."]}}